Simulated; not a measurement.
{"formula": "MgCdO2", "space_group": "Cm", "property": "phonon spectrum", "method": {"name": "harmonic phonons by finite displacements in r²SCAN", "program": "The DFT code for the forces and phonopy 4.13 for the dynamical matrices, with our own scripts for the force constants, their interpolation and the sums", "known_error": "In our tests of r²SCAN on insulators without moments, the highest optical frequency at Γ, without any longitudinal shift, was typically 1.3% from the measured one (91 crystals) and the entropy at 298 K 1.2% (62), with nine in ten within about 6 and 4%, but one soft polar mode was 30% too low. Those tests had phonopy's usual interpolation, and not this one, which hasn't been tested against measurement. It's least sure for the softest sound waves, which it can make too stiff or too soft, and so for the displacements, above all in layers, chains or molecules."}, "notes": ["The force constants are from frozen waves at 6 distinct wavevectors, on a superlattice that is at least 6 Å across.", "The LO–TO splitting is from Born charges and ε∞ found by perturbation theory with r²SCAN.", "The optical frequencies at Γ are without the shift of the longitudinal modes.", "On a superlattice under 10 Å across the displacements may be off by 5% or more, since it has few of the long waves on which they rest.", "The sums over the modes are given whether or not the crystal survives to each temperature, and leave out anharmonicity and thermal expansion.", "An instability between the calculated wavevectors could be missed, as could a weak one to a uniform strain.", "The Debye temperature is that of a Debye spectrum with the same mean frequency, and can lie far from the usual one, which rests on the sound waves.", "Wavevectors q are in the reciprocal axes of the conventional cell.", "The remaining notes are on the crystal's structure and ground state.", "The gap of an oxide of Zn, Cd, In or tetravalent Sn in r²SCAN is often half the real one."], "caution": "The crystal's structure or ground state is in some doubt; see the notes after the results.", "structure": {"cell": {"a": 11.229, "b": 3.363, "c": 5.952, "beta": 99.67}, "sites": [["Mg", "2a", 0, 0, 0], ["Mg", "2a", 0.2581, 0, 0.7583], ["Cd", "2a", 0.5074, 0, 0.5137], ["Cd", "2a", 0.7488, 0, 0.2342], ["O", "2a", 0.0811, 0, 0.7308], ["O", "2a", 0.3088, 0, 0.4593], ["O", "2a", 0.549, 0, 0.1668], ["O", "2a", 0.8222, 0, 0.9148]], "relaxed_in": "r²SCAN", "starting_structure": "a calculated one from the Alexandria database"}, "values": {"has_imaginary_modes": false, "highest_frequency_cm-1": 630, "optical_frequencies_at_gamma_cm-1": [59, 74, 125, 126, 177, 178, 258, 306, 363, 366, 375, 388, 438, 444, 476, 491, 513, 514, 528, 543, 553], "highest_longitudinal_frequency_at_gamma_cm-1": 630, "frequencies_at_zone_boundary_cm-1": {"q = (1, 0, 0)": [49, 50, 51, 59, 81, 112, 115, 177, 220, 238, 313, 332, 360, 380, 414, 416, 469, 491, 491, 508, 513, 543, 585, 598], "q = (1, 0, 1/2)": [49, 62, 81, 85, 118, 119, 130, 182, 223, 240, 298, 319, 360, 380, 410, 410, 470, 482, 490, 513, 545, 557, 580, 595], "q = (0, 0, 1/2)": [55, 61, 62, 81, 124, 126, 133, 179, 195, 235, 293, 339, 365, 375, 412, 451, 459, 490, 493, 513, 523, 540, 575, 615], "q = (1/2, 1/2, 1/2)": [65, 75, 85, 100, 109, 122, 212, 244, 272, 313, 362, 380, 387, 410, 423, 449, 465, 487, 496, 504, 512, 519, 534, 549], "q = (1/2, 1/2, 0)": [71, 89, 105, 116, 125, 139, 217, 243, 267, 310, 356, 369, 389, 412, 437, 462, 464, 472, 494, 509, 520, 522, 529, 550]}, "dispersion_cm-1": {"(ζ, 0, 0)": {"ζ = 0": [0, 0, 0, 59, 75, 125, 125, 178, 184, 259, 307, 366, 366, 375, 416, 443, 471, 478, 491, 513, 515, 541, 545, 621], "ζ = 1/4*": [16, 17, 46, 58, 74, 120, 124, 177, 183, 260, 309, 360, 365, 376, 415, 439, 469, 481, 491, 513, 515, 545, 546, 620], "ζ = 1/2*": [32, 32, 56, 66, 85, 109, 121, 177, 185, 261, 312, 347, 362, 378, 413, 431, 469, 485, 491, 513, 513, 544, 559, 614], "ζ = 3/4*": [43, 45, 54, 61, 87, 110, 117, 177, 201, 253, 314, 335, 361, 380, 412, 421, 469, 489, 491, 510, 513, 544, 575, 606], "ζ = 1": [49, 50, 51, 59, 81, 112, 115, 177, 220, 238, 313, 332, 360, 380, 414, 416, 469, 491, 491, 508, 513, 543, 585, 598]}, "(0, ζ, 0)": {"ζ = 0": [0, 0, 0, 59, 74, 125, 129, 177, 178, 258, 306, 363, 374, 388, 423, 438, 444, 476, 502, 514, 528, 543, 553, 601], "ζ = 1/4*": [43, 80, 88, 97, 111, 123, 183, 230, 245, 286, 315, 357, 383, 418, 428, 445, 447, 465, 490, 506, 521, 533, 547, 582], "ζ = 1/2*": [65, 88, 101, 118, 128, 143, 213, 245, 266, 313, 359, 370, 385, 413, 439, 457, 465, 471, 499, 508, 520, 522, 530, 548], "ζ = 3/4*": [62, 76, 86, 99, 103, 119, 208, 228, 249, 284, 312, 329, 390, 398, 424, 432, 460, 473, 485, 512, 519, 535, 564, 578], "ζ = 1": [49, 50, 51, 59, 81, 112, 115, 177, 220, 238, 313, 332, 360, 380, 414, 416, 469, 491, 491, 508, 513, 543, 585, 598]}, "(0, 0, ζ)": {"ζ = 0": [0, 0, 0, 59, 74, 125, 126, 177, 178, 267, 306, 363, 366, 375, 393, 439, 457, 491, 510, 513, 525, 541, 544, 622], "ζ = 1/8*": [19, 19, 41, 59, 83, 123, 125, 178, 180, 263, 305, 359, 366, 375, 396, 441, 457, 491, 507, 513, 524, 541, 550, 621], "ζ = 1/4*": [36, 37, 61, 76, 97, 120, 126, 178, 187, 253, 301, 350, 366, 375, 404, 445, 457, 490, 501, 513, 523, 541, 561, 619], "ζ = 3/8*": [49, 53, 62, 86, 113, 126, 128, 179, 193, 241, 296, 343, 365, 375, 410, 450, 458, 490, 495, 513, 523, 541, 571, 616], "ζ = 1/2": [55, 61, 62, 81, 124, 126, 133, 179, 195, 235, 293, 339, 365, 375, 412, 451, 459, 490, 493, 513, 523, 540, 575, 615]}}, "density_of_states": {"bin_width_cm-1": 40, "percent_of_modes": [1, 9, 12, 4, 3, 5, 5, 5, 4, 8, 8, 9, 12, 10, 4, 1]}, "mean_frequency_cm-1": 329, "mean_frequency_by_element_cm-1": {"Mg": 350, "Cd": 123, "O": 422}, "debye_temperature_of_the_mean_frequency_K": 632, "widest_gap_cm-1": 0, "zero_point_energy_meV_per_atom": 61.2, "vibrational_free_energy_meV_per_atom": {"50 K": 61, "100 K": 59, "200 K": 48, "298 K": 29, "600 K": -65, "1000 K": -246}, "vibrational_entropy_J_per_K_mol_atoms": {"50 K": 2.3, "100 K": 6.4, "200 K": 14.6, "298 K": 21.7, "600 K": 37.0, "1000 K": 49.2}, "isochoric_heat_capacity_J_per_K_mol_atoms": {"50 K": 4.1, "100 K": 8.3, "200 K": 15.7, "298 K": 19.7, "600 K": 23.4, "1000 K": 24.4}, "isochoric_specific_heat_at_298_K_J_per_g_K": 0.466, "mean_on_site_force_constant_N_per_m": {"Mg": 204, "Cd": 154, "O": 182}, "rms_displacement_along_one_axis_at_298_K_Å": {"Mg": 0.086, "Cd": 0.1, "O": 0.093}, "rms_displacement_along_one_axis_at_0_K_Å": {"Mg": 0.051, "Cd": 0.041, "O": 0.056}, "rms_displacement_by_axis_at_298_K_Å": {"Mg": {"a": 0.085, "b": 0.085, "c": 0.088}, "Cd": {"a": 0.104, "b": 0.101, "c": 0.095}, "O": {"a": 0.094, "b": 0.093, "c": 0.092}}}, "ground_state": {"method": "r²SCAN", "program": "dft", "energy_above_hull_meV_per_atom": 121, "magnetic_order": "none"}, "notes_on_the_results": {"notes": ["For the interpolation, each force constant, apart from the dipoles' part, which is summed by Ewald's method, is shared among its pair's periodic images, with weights that fall as the seventh power of their distance, and the shares are then adjusted to meet Born and Huang's conditions of rotational invariance and zero stress. That leaves the modes at the superlattice's own wavevectors as they were calculated.", "The zone's boundary is listed only where a wave doubles the cell. The softest mode there has 84% of its kinetic energy on Cd and 12% on O, and moves the atoms mostly along b. Cd moves furthest.", "The spectrum has no gap wider than 6 cm⁻¹.", "The dispersion's lines are in the reciprocal axes of the conventional cell, and run from Γ up to the wave that doubles the primitive cell. A point with * is interpolated, which is least sure for the lowest branches, and can make a real mode imaginary, or an imaginary one real. At ζ = 0 the longitudinal modes have their shift for that direction. On a superlattice under 10 Å across, a low mode with * can be off by half or more, as one was in our test of HfVGe.", "The remaining notes are on the crystal's structure and ground state.", "Another structure of this formula, one from OQMD in space group R-3m, lies 62 meV per atom below the crystal."]}, "run_times": {"this_property": ["r²SCAN single point, 33 runs (8 atoms, 288 k-points): 25 to 30 s each on 4 vCPUs (AMD EPYC), summing to 15 min.", "r²SCAN single point, 98 runs (16 atoms, 144 k-points): 10 to 24 s each on 16 vCPUs (AMD EPYC), summing to 23 min.", "r²SCAN DFPT permittivity and Born charges with their ground state (8 atoms, 216 k-points, further k-points of its own for the field's response): 75 s on 16 vCPUs (AMD EPYC).", "phonopy, phonon spectrum and thermal properties from given force constants (8 atoms): 6 s on 4 vCPUs (AMD EPYC).", "phonopy, phonon spectrum and thermal properties from given force constants (8 atoms): 23 s on 1 vCPU (Intel Xeon).", "phonopy, phonon density of states from given force constants (8 atoms): 10 s on 1 vCPU (Intel Xeon).", "phonopy, phonon dispersion from given force constants (8 atoms): 1 s on 1 vCPU (Intel Xeon).", "Together these used 7.6 vCPU-hours."]}}